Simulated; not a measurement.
{"material": "amorphous MgZrO₃ on 4H-SiC", "family": "amorphous insulators on GaN and silicon carbide", "design": {"channel": "4H-SiC", "host": "Mg", "guest": "Zr", "share": 0.5, "nitrogen": 0}, "what": "one cell of amorphous MgZrO₃", "formula": "Mg22Zr22O66", "method": "Quenched from the melt with the learned potential PET-MAD, which also gave the vibrations, and relaxed with its cell in r²SCAN (our DFT code). The gap with vibrations is from one snapshot, so its difference from the gap at rest is noisy. A gap is at Γ. It passes over one filled level for every 20 anions, and up to as many empty ones that are spread over fewer than ten atoms. The optical permittivity is from r²SCAN in VASP.", "check_against_measurements": {"summary": "Barriers for holes were compared with 18 photoemission values from three groups, mostly of simple oxides on GaN. A change of insulator within one group's values was 0.63 eV off, against 1.03 eV for predicting no change, but among the metal oxides alone it was hardly better than predicting no change. Barriers for electrons failed the same check (1.6 eV off, no better than no change), and oxynitrides, the interface's own dipole and the other properties are unchecked.", "properties": {"barrier for holes": {"bar": "missed, with an error in a change of 0.63 eV, where 0.5 was allowed and predicting no change gives 1.03", "least_change_taken_as_resolved": "0.65 eV"}}, "failed": {"barrier for electrons": "an error in a change of 1.63 eV, against a bar of 0.50 and 1.60 for predicting no change"}}, "caveats": ["The hybrid's gaps of these glasses can miss those of real films by about 2 eV either way. Silica's is 9.9 eV against a measured 8.9 (Afanas'ev and Stesmans, 2000), and MgO's barriers on GaN are 2.3 eV for holes and 0.1 for electrons, against a measured 1.2 and 2.8 (Supardan and colleagues, 2019)."], "caution": "Some of these results are doubtful; see the notes after them.", "quench_ps": 14.1, "partly_crystallised": false, "density_g_cm3": 4.344, "optical_permittivity_zz": 3.754, "gap_ev": {"r2scan": 4.339, "hse06": 5.414, "dielectric_dependent_pbe0": 6.33, "dielectric_dependent_pbe0_with_vibrations": 6.132}, "cations": {"Mg": {"anions_around": 4.818, "median_bond_angstrom": 2.029}, "Zr": {"anions_around": 6.409, "median_bond_angstrom": 2.123}}, "largest_force_left_ev_angstrom": 0.033, "structure_from_learned_potential": {"lattice_angstrom": [[11.129, 0.0, 0.0], [0.0, 11.129, 0.0], [0.0, 0.0, 11.129]], "sites_fractional": [["Mg", 0.8589, 0.6132, 0.2209], ["O", 0.4623, 0.6628, 0.3563], ["O", 0.2167, 0.5641, 0.3978], ["Zr", 0.322, 0.4222, 0.4681], ["O", 0.645, 0.3585, 0.7006], ["Zr", 0.9544, 0.1208, 0.191], ["O", 0.0875, 0.0036, 0.5179], ["O", 0.8314, 0.9295, 0.5191], ["Zr", 0.4065, 0.0187, 0.8201], ["O", 0.8931, 0.304, 0.1455], ["O", 0.015, 0.0081, 0.8066], ["O", 0.3527, 0.276, 0.0054], ["O", 0.5117, 0.18, 0.8417], ["Zr", 0.8726, 0.6429, 0.9229], ["O", 0.8115, 0.4854, 0.0061], ["Mg", 0.2046, 0.2154, 0.9037], ["Zr", 0.7223, 0.3841, 0.8729], ["Zr", 0.0058, 0.3904, 0.0118], ["Zr", 0.2626, 0.9928, 0.1075], ["O", 0.6784, 0.583, 0.847], ["Zr", 0.0251, 0.3959, 0.7103], ["O", 0.4187, 0.4375, 0.7597], ["O", 0.5652, 0.4059, 0.9838], ["Zr", 0.675, 0.9816, 0.6524], ["O", 0.1808, 0.8244, 0.0188], ["Mg", 0.5863, 0.5326, 0.6979], ["O", 0.1573, 0.5285, 0.6829], ["Mg", 0.1859, 0.8587, 0.5684], ["O", 0.5766, 0.9416, 0.809], ["Zr", 0.4521, 0.2705, 0.6968], ["O", 0.2649, 0.9693, 0.7046], ["O", 0.7385, 0.8098, 0.7102], ["Zr", 0.8916, 0.1358, 0.9057], ["Mg", 0.6351, 0.5513, 0.0613], ["Zr", 0.5058, 0.7096, 0.5221], ["O", 0.0323, 0.5689, 0.9851], ["Mg", 0.1713, 0.0836, 0.3528], ["Mg", 0.713, 0.5418, 0.3997], ["O", 0.9903, 0.7741, 0.844], ["O", 0.4656, 0.0405, 0.0463], ["O", 0.6946, 0.1144, 0.5227], ["O", 0.25, 0.6442, 0.1662], ["Mg", 0.194, 0.1385, 0.6108], ["O", 0.7068, 0.5187, 0.2212], ["O", 0.3189, 0.5863, 0.9191], ["Zr", 0.5323, 0.2096, 0.0238], ["Mg", 0.1849, 0.4941, 0.2362], ["O", 0.0454, 0.2009, 0.3267], ["O", 0.49, 0.6933, 0.7186], ["O", 0.1996, 0.7539, 0.722], ["Mg", 0.0418, 0.6641, 0.715], ["Mg", 0.6644, 0.2844, 0.5334], ["O", 0.9191, 0.5407, 0.7644], ["Mg", 0.8064, 0.744, 0.5577], ["O", 0.8981, 0.9574, 0.2847], ["O", 0.9924, 0.7397, 0.5656], ["Mg", 0.5188, 0.9496, 0.1917], ["O", 0.7816, 0.1514, 0.2773], ["O", 0.7153, 0.2219, 0.9647], ["O", 0.3042, 0.1088, 0.465], ["O", 0.0252, 0.5715, 0.2531], ["Zr", 0.5969, 0.7665, 0.8586], ["Mg", 0.8108, 0.8749, 0.1182], ["O", 0.756, 0.8005, 0.9449], ["O", 0.1309, 0.7864, 0.3834], ["O", 0.2025, 0.3201, 0.5389], ["Zr", 0.4354, 0.9964, 0.4902], ["O", 0.0082, 0.2231, 0.6308], ["Zr", 0.3104, 0.603, 0.7342], ["Mg", 0.3945, 0.4299, 0.9355], ["O", 0.5906, 0.8758, 0.5121], ["O", 0.902, 0.7267, 0.1006], ["O", 0.1449, 0.3816, 0.1175], ["O", 0.3629, 0.8548, 0.1911], ["O", 0.524, 0.0487, 0.3436], ["Mg", 0.2708, 0.2792, 0.1588], ["O", 0.3091, 0.1251, 0.2241], ["Mg", 0.9468, 0.0557, 0.6257], ["Mg", 0.0762, 0.6911, 0.1062], ["O", 0.8072, 0.0539, 0.7553], ["Mg", 0.9842, 0.8879, 0.4237], ["O", 0.1204, 0.3608, 0.8585], ["Mg", 0.0334, 0.2963, 0.4676], ["O", 0.8638, 0.0246, 0.0397], ["O", 0.6749, 0.8949, 0.2281], ["O", 0.5644, 0.2615, 0.1997], ["O", 0.0398, 0.1852, 0.0058], ["Zr", 0.0269, 0.61, 0.4339], ["O", 0.3878, 0.8427, 0.8964], ["O", 0.4907, 0.0699, 0.6451], ["Zr", 0.1498, 0.8906, 0.8444], ["O", 0.1111, 0.0076, 0.1954], ["O", 0.3885, 0.5663, 0.5674], ["O", 0.4765, 0.3067, 0.5105], ["O", 0.8937, 0.316, 0.8471], ["Zr", 0.2943, 0.7279, 0.3263], ["O", 0.9889, 0.4569, 0.5187], ["O", 0.2444, 0.0406, 0.9315], ["Mg", 0.4391, 0.2118, 0.3266], ["O", 0.348, 0.8323, 0.4868], ["O", 0.8473, 0.6594, 0.3943], ["Mg", 0.859, 0.8883, 0.8236], ["O", 0.3295, 0.3674, 0.2978], ["O", 0.298, 0.1964, 0.7474], ["O", 0.5332, 0.6927, 0.0268], ["Zr", 0.3536, 0.7243, 0.0291], ["O", 0.6552, 0.611, 0.5483], ["Zr", 0.734, 0.325, 0.2336], ["Zr", 0.7333, 0.0005, 0.3663], ["O", 0.7382, 0.3696, 0.4057]]}, "structure_after_r2scan": {"lattice_angstrom": [[10.993, -0.09, 0.149], [-0.09, 11.206, -0.029], [0.149, -0.029, 11.167]], "sites_fractional": [["Mg", 0.8571, 0.6118, 0.222], ["O", 0.4655, 0.6621, 0.3591], ["O", 0.2166, 0.5632, 0.3978], ["Zr", 0.3226, 0.4234, 0.4688], ["O", 0.6476, 0.361, 0.7008], ["Zr", 0.9555, 0.1233, 0.1892], ["O", 0.0884, 0.0009, 0.514], ["O", 0.8313, 0.9256, 0.518], ["Zr", 0.4074, 0.0203, 0.8171], ["O", 0.8957, 0.3069, 0.1452], ["O", 0.0192, 0.0032, 0.8075], ["O", 0.3479, 0.2722, 0.0083], ["O", 0.5099, 0.1811, 0.8418], ["Zr", 0.8743, 0.6439, 0.9265], ["O", 0.8073, 0.4856, 0.0059], ["Mg", 0.2018, 0.213, 0.9035], ["Zr", 0.7245, 0.3874, 0.8714], ["Zr", 0.0085, 0.3924, 0.0102], ["Zr", 0.2665, 0.9897, 0.1036], ["O", 0.6811, 0.5862, 0.8433], ["Zr", 0.0293, 0.3931, 0.7088], ["O", 0.4177, 0.4384, 0.7609], ["O", 0.5604, 0.4068, 0.981], ["Zr", 0.6764, 0.982, 0.6521], ["O", 0.1763, 0.8231, 0.0228], ["Mg", 0.5871, 0.5332, 0.6979], ["O", 0.1582, 0.5289, 0.6808], ["Mg", 0.1812, 0.8563, 0.5705], ["O", 0.574, 0.9388, 0.807], ["Zr", 0.4524, 0.2731, 0.6982], ["O", 0.2712, 0.9677, 0.6987], ["O", 0.7399, 0.8099, 0.7102], ["Zr", 0.888, 0.1358, 0.906], ["Mg", 0.6282, 0.5489, 0.0662], ["Zr", 0.5041, 0.7119, 0.524], ["O", 0.0328, 0.5704, 0.9877], ["Mg", 0.1725, 0.081, 0.3512], ["Mg", 0.7075, 0.5414, 0.3999], ["O", 0.992, 0.7707, 0.8431], ["O", 0.4671, 0.0404, 0.0471], ["O", 0.7087, 0.1165, 0.5276], ["O", 0.2534, 0.6417, 0.1661], ["Mg", 0.1924, 0.142, 0.6088], ["O", 0.7031, 0.5167, 0.2224], ["O", 0.3164, 0.5863, 0.9201], ["Zr", 0.5285, 0.2117, 0.0238], ["Mg", 0.1863, 0.4923, 0.2362], ["O", 0.0539, 0.2049, 0.3221], ["O", 0.4899, 0.6932, 0.7199], ["O", 0.2017, 0.7527, 0.7224], ["Mg", 0.0425, 0.6607, 0.7138], ["Mg", 0.6702, 0.2842, 0.5353], ["O", 0.9216, 0.5355, 0.7691], ["Mg", 0.8063, 0.7422, 0.5578], ["O", 0.9, 0.9621, 0.2856], ["O", 0.9955, 0.7374, 0.5662], ["Mg", 0.5185, 0.9563, 0.1955], ["O", 0.7821, 0.1541, 0.2802], ["O", 0.7141, 0.2252, 0.9644], ["O", 0.306, 0.1136, 0.4633], ["O", 0.0241, 0.5686, 0.2527], ["Zr", 0.6033, 0.7648, 0.8558], ["Mg", 0.8089, 0.8752, 0.1159], ["O", 0.7599, 0.8029, 0.9442], ["O", 0.129, 0.7835, 0.3743], ["O", 0.1998, 0.3231, 0.5429], ["Zr", 0.4306, 0.9972, 0.4968], ["O", 0.0069, 0.2203, 0.6284], ["Zr", 0.3108, 0.603, 0.7372], ["Mg", 0.3851, 0.428, 0.9374], ["O", 0.5877, 0.8803, 0.5149], ["O", 0.8991, 0.7261, 0.1027], ["O", 0.1483, 0.3844, 0.113], ["O", 0.3637, 0.8542, 0.1908], ["O", 0.5257, 0.0505, 0.3513], ["Mg", 0.2608, 0.2722, 0.1647], ["O", 0.3128, 0.1204, 0.2242], ["Mg", 0.9451, 0.0549, 0.6206], ["Mg", 0.0762, 0.69, 0.1109], ["O", 0.8095, 0.0504, 0.7569], ["Mg", 0.9847, 0.8862, 0.4185], ["O", 0.1254, 0.3621, 0.8562], ["Mg", 0.0328, 0.2967, 0.4654], ["O", 0.8586, 0.0299, 0.0444], ["O", 0.6736, 0.8973, 0.2312], ["O", 0.5637, 0.2597, 0.1992], ["O", 0.0382, 0.1872, 0.0024], ["Zr", 0.0255, 0.6081, 0.4329], ["O", 0.3764, 0.8458, 0.8965], ["O", 0.4964, 0.075, 0.6439], ["Zr", 0.1535, 0.8862, 0.847], ["O", 0.1108, 0.0131, 0.1886], ["O", 0.3879, 0.5669, 0.5679], ["O", 0.4769, 0.3112, 0.5133], ["O", 0.8955, 0.314, 0.8459], ["Zr", 0.2972, 0.7267, 0.325], ["O", 0.9873, 0.456, 0.5194], ["O", 0.2439, 0.0403, 0.9306], ["Mg", 0.4357, 0.2083, 0.329], ["O", 0.345, 0.8315, 0.485], ["O", 0.8469, 0.6591, 0.3944], ["Mg", 0.8645, 0.8866, 0.8187], ["O", 0.3255, 0.3643, 0.2998], ["O", 0.2959, 0.1957, 0.7455], ["O", 0.5332, 0.6928, 0.0231], ["Zr", 0.3528, 0.7251, 0.0274], ["O", 0.6545, 0.6155, 0.5483], ["Zr", 0.7337, 0.3248, 0.2336], ["Zr", 0.7339, 0.0017, 0.368], ["O", 0.7383, 0.3714, 0.4047]]}, "notes_on_the_results": {"known_limit": "Against 12 measured cases on GaN and SiC, ten of this method's conduction edges were within about 0.8 eV, as often high as low. MgO's was about 3 eV too low, and that of an oxide of Al and Ti 1.5 eV too high. So a change in the barrier for electrons between insulators was no better than predicting none. "}, "run_times": ["r²SCAN and HSE06 on the channel's crystal in our DFT code (8 atoms): 8 s on 16 vCPUs (Intel Xeon).", "melt, quench and vibrations of the glass with PET-MAD, 6 runs (110 atoms): 1,913 to 2,056 s each on 4 vCPUs (AMD EPYC).", "r²SCAN relaxation of the glass in our DFT code, 6 runs (110 atoms): 125 to 583 s each on 16 vCPUs (AMD EPYC).", "levels of the glass in our DFT code, once with HSE06 and twice with dielectric-dependent PBE0, 6 runs (110 atoms): 225 to 669 s each on 16 vCPUs (AMD EPYC).", "melt and quench of the insulator on the channel with PET-MAD, 10 runs (285 atoms): 1,089 to 1,690 s each on 16 vCPUs (AMD EPYC, Intel Xeon).", "r²SCAN relaxation of the stack in our DFT code, 10 runs (381 atoms): 170 to 395 s each on 16 vCPUs (AMD EPYC, Intel Xeon)."]}